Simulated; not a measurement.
{"formula": "Rb2PrPmSe4", "space_group": "P2/m", "property": "electric field gradients and quadrupole couplings", "method": {"name": "r²SCAN+rVV10", "program": "our DFT code", "known_error": "In our tests on 74 crystals, 83 quadrupole couplings of various elements lay typically 10% from the measured ones, and within 25% four times in five, though small ones can be far off."}, "notes": ["The gradients are for atoms at rest. Vzz is the tensor's principal value of largest size. A coupling is the size of eQVzz/h, for the isotope's tabulated quadrupole moment Q (Stone, IAEA, INDC(NDS)-0833, 2021). A site's number counts its element's sites in the structure's order.", "Any hyperfine field from the 4f moments of Pr and Pm is left out.", "The remaining notes are on the crystal's structure and ground state.", "Pr and Pm are calculated as trivalent, with their 4f electrons held in the core, so those moments and levels are left out. Their PAW files are pslibrary's, regenerated with an added f projector that was set by agreement with VASP.", "The gap in r²SCAN+rVV10 is usually too narrow, but the 4f levels that are left out, above all Pr's and Tb's, can really lie inside a wide gap, and make the real one narrower still."], "caution": "Some of these results are doubtful; see the notes after them.", "values": {"sites": {"Rb1": {"Vzz_1e21_V_per_m2": -4.22, "asymmetry": 0.04, "Vzz_axis": "at 47° to its shortest bond (to Se)", "isotope": "87Rb", "quadrupole_coupling_size_MHz": 13.6, "highest_NQR_line_MHz": 6.81}, "Rb2": {"Vzz_1e21_V_per_m2": -4.45, "asymmetry": 0.05, "Vzz_axis": "at 46° to its shortest bond (to Se)", "isotope": "87Rb", "quadrupole_coupling_size_MHz": 14.4, "highest_NQR_line_MHz": 7.19}, "Pr": {"Vzz_1e21_V_per_m2": null}, "Pm": {"Vzz_1e21_V_per_m2": null}, "Se1": {"Vzz_1e21_V_per_m2": 0.61, "asymmetry": 0.91}, "Se2": {"Vzz_1e21_V_per_m2": -0.63, "asymmetry": 0.56}}}, "structure": {"cell": {"a": 7.513, "b": 4.337, "c": 8.301, "beta": 107.55}, "sites": [["Rb", "1a", 0, 0, 0], ["Rb", "1e", 0.5, 0.5, 0], ["Pr", "1f", 0, 0.5, 0.5], ["Pm", "1g", 0.5, 0, 0.5], ["Se", "2m", 0.2382, 0, 0.7046], ["Se", "2n", 0.2689, 0.5, 0.297]], "relaxed_in": "r²SCAN+rVV10", "starting_structure": "a calculated one from the Alexandria database"}, "ground_state": {"method": "r²SCAN+rVV10", "program": "our DFT code", "energy_above_hull_meV_per_atom": 1, "magnetic_order_without_4f_moments": "none"}, "notes_on_the_results": {"notes": ["In 10²¹ V/m², Vzz comes out as +3.04 (asymmetry 0.18) at Pr and +2.67 (asymmetry 0.13) at Pm. That isn't given as a value, since the 4f electrons are frozen as a round shell, which leaves out their own gradient.", "Where the asymmetry is near 1, Vzz's sign and axis say little."]}, "run_times": {"this_property": ["Our DFT code, r²SCAN+rVV10 single point with electric field gradients (8 atoms, 144 k-points): 46 s on 4 vCPUs (Intel Xeon)."]}}